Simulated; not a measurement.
{"formula": "CuGa2AsS2", "space_group": "I-4m2", "property": "piezoelectric response", "method": {"name": "r²SCAN, from the Berry phases and stresses of strained cells, the Born charges and the vibrations at Γ, at 0 K", "program": "dft", "known_error": "In our tests of r²SCAN on three crystals like wurtzite, d₃₃ was 2 to 20% from the measured one, and a soft crystal's coefficients, or those whose electrons' and atoms' parts largely cancel, can be much further off."}, "notes": ["The coefficients are the independent ones of one domain, in Voigt's notation, with x along a and y in the plane of a and b. e is for a held strain, and d for a free crystal.", "The remaining notes are on the crystal's structure and ground state.", "r²SCAN puts Cu's and Ag's filled d levels too high, so such a compound's gap is typically 0.6 to 1.1 eV too narrow, and can close."], "caution": "Some of these results are doubtful; see the notes after them.", "values": {"largest_longitudinal_e_C_per_m2": 0.03, "largest_longitudinal_d_pC_per_N": 0.2, "largest_shear_d_pC_per_N": 1.4, "size_of_hydrostatic_d_pC_per_N": 0.0, "largest_longitudinal_g_mV_m_per_N": 2.2, "largest_thickness_coupling_k2_percent": 0.0, "largest_shear_thickness_coupling_k2_percent": 0.0, "largest_clamped_film_e31f_C_per_m2": 0.08, "largest_harvesting_figure_GPa": 0.1, "e_C_per_m2": {"e15": 0.0, "e31": -0.08}, "d_pC_per_N": {"d15": 0.1, "d31": -0.7}, "elastic_constants_GPa": {"C11": 148, "C12": 31.5, "C13": 61.4, "C33": 113, "C44": 52.7, "C66": 26.2}}, "structure": {"cell": {"a": 3.841, "c": 16.24}, "sites": [["Cu", "2a", 0, 0, 0], ["Ga", "4e", 0, 0, 0.3393], ["As", "2c", 0, 0.5, 0.25], ["S", "4f", 0, 0.5, 0.5782]], "relaxed_in": "r²SCAN", "starting_structure": "a calculated one, made by putting other elements into a structure from the Materials Project or the Crystallography Open Database and relaxing it with the learned potential PET-OMat"}, "ground_state": {"method": "r²SCAN", "program": "dft", "energy_above_hull_meV_per_atom": 39, "magnetic_order": "none"}, "notes_on_the_results": {"notes": ["The longitudinal e is largest in size along (x, y, z) = (0.82, 0.00, 0.58), at −0.03 C/m². Of that, −0.83 comes from the electrons with the atoms held, and +0.80 from the atoms' shifts.", "A plate's most nearly longitudinal thickness vibration has a coupling k² of under 0.1%, however the plate is cut. A shear thickness vibration's k² is under 0.1% in any cut.", "In a film that its substrate holds in the plane, the transverse coefficient e₃₁,f, which is the charge on its faces for a stretch in the plane, is up to 0.08 C/m² in size, with the film's normal along c. With that normal, e₃₁,f is −0.08 C/m² for a stretch along (x, y, z) = (1.00, 0.00, 0.00), against +0.08 for one across that. Of the −0.08, −0.66 comes from the electrons with the atoms held, and +0.58 from the atoms' shifts, to which the vibration at 305 cm⁻¹ (50% S and 41% Ga, by kinetic energy) gives +0.51. The harvesting figure e₃₁,f²/ε is up to 0.1 GPa, with the normal along c, where the film's relative permittivity is 11.1.", "In size, the largest longitudinal d is 0.2 pC/N, along (x, y, z) = (0.82, 0.00, 0.58). The largest voltage coefficient g of a plate with electrodes on its faces, which is d over the free crystal's permittivity, both along its normal, is 2.2 mV m/N, along (x, y, z) = (0.80, 0.00, 0.59). The largest shear coefficient of any cut is 1.4 pC/N in size, with the field along c, and the shear in the plane normal to the field. The crystal isn't polar, so an equal pressure on all sides gives no polarisation.", "No total e here reaches 0.1 C/m², and two programs' values can differ by 0.02 C/m², so e and the figures that follow from it are rough."]}, "run_times": {"this_property": ["r²SCAN DFPT Γ-point phonons, permittivity and Born charges with their ground state (6 atoms, 400 k-points, further k-points of its own for the field's response): 40 s on 16 vCPUs (AMD EPYC).", "r²SCAN single point with Berry-phase polarisation (6 atoms, 12×12×12 k-mesh): 80 s on 4 vCPUs (AMD EPYC).", "r²SCAN single point with Berry-phase polarisation, 4 runs (6 atoms, 12×12×12 k-mesh): 40 to 79 s each on 16 vCPUs, summing to 3.5 min.", "Together these used 73 vCPU-minutes."]}}